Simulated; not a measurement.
{"formula": "Se", "space_group": "P3_221", "property": "relaxed structure and ground state", "method": {"name": "B3LYP", "program": "dft", "in_general": "The crystal is relaxed with density functional theory in a plane-wave PAW code, using B3LYP, a hybrid functional that was fitted to molecules, with a fifth of exact exchange, with spin. DFT starts from a learned potential's guess (PET-MAD or PET-OMat) where that lies near the starting structure, and from the starting structure too where the guess goes far. A few collinear magnetic orders are tried wherever a moment survives, and the relaxation keeps the starting symmetry unless such an order lowers it. All this is at 0 K, for perfectly ordered crystals, without zero-point energy, spin–orbit coupling, a Hubbard U or long-range dispersion forces. Here r²SCAN relaxes each crystal first and searches its magnetic orders. B3LYP then relaxes it again on a coarser k-mesh, and its energy is corrected to the usual mesh by the change that r²SCAN shows between the two. In HSE06, where we tested it, that leaves an error of about 2 meV per atom in an insulator, and up to 20 in a metal. Where both functionals give a crystal no moments and a gap of over 0.15 eV, and r²SCAN shows that the coarser mesh displaces its structure, that is corrected in the same way."}, "caution": "Some of these results are doubtful; see the notes after them.", "values": {"volume_Å3_per_atom": 41.56, "density_g_per_cm3": 3.16, "formation_energy_eV_per_atom": 0.0, "band_gap_eV": 2.99, "least_direct_gap_eV": 3.12, "magnetic_order": "none"}, "structure": {"cell": {"a": 5.389, "c": 4.958}, "sites": [["Se", "3a", 0.1817, 0, "2/3"]], "relaxed_in": "B3LYP", "starting_structure": "a measured one from the Crystallography Open Database", "before_relaxation": {"space_group": "P3_221", "cell": {"a": 4.355, "c": 4.949}, "sites": [["Se", "3a", 0.217, 0, "2/3"]]}}, "measured": ["Measured at an unlisted temperature: a = 4.355 Å and c = 4.949 Å (Wyckoff, Crystal Structures, volume 1, 1963; COD 9008579). The relaxed volume is 53.4% larger. In the measured cell, the relaxed fractional coordinates put every atom within 0.16 Å of its measured place."], "notes_on_the_results": {"notes": ["Relaxed Se: space group P3_221, 3 atoms in the primitive cell, 41.56 Å³ per atom, 3.16 g/cm³", "Neighbours: Se has 2 Se at 2.37 Å (103° apart).", "The strongest bonds, judged by their lengths, form chains, and the shortest contact between those is Se–Se at 4.34 Å.", "Formation energy: 0.000 eV per atom, from trigonal Se (space group P3_121).", "Magnetism: no moments.", "r²SCAN had relaxed the crystal to 29.27 Å³ per atom.", "Band gap (B3LYP): 2.99 eV, indirect, from L to H. The least direct gap is 3.12 eV, at a point near k = (0.44, 0.11, 0.5). On this structure r²SCAN's gap is 2.00 eV, and its least direct gap is 2.12 eV. Here k is in the reciprocal axes of the conventional cell."], "on_the_method": {"caveats": ["Its layers, chains or molecules are all but unbound in this functional, so its volume probably depends on where the relaxation stopped."]}}, "run_times": {"this_calculation": ["r²SCAN single point, 3 runs (3 atoms): from 3 s (48 k-points) to 8 s (5×5×5 k-mesh, spin-polarised) on 4 vCPUs (Intel Xeon), summing to 18 s.", "r²SCAN relaxation, 2 runs (3 atoms): 14 s (486 k-points, 2 steps) and 17 s (5×5×5 k-mesh, 7 steps) on 4 vCPUs (Intel Xeon).", "B3LYP relaxation, 2 runs (3 atoms): 13 s (48 k-points, 2 steps) and 66 s (4×4×4 k-mesh, 10 steps) on 16 vCPUs (AMD EPYC).", "r²SCAN single point with band energies, 2 runs (3 atoms, 5×5×5 k-mesh): 5 s (bands at 27 k-points) and 9 s (bands at 75 k-points) on 4 vCPUs (Intel Xeon).", "B3LYP single point with band energies (3 atoms, 5×5×5 k-mesh, bands at 6 k-points): 31 s on 16 vCPUs (AMD EPYC).", "Together these used 34 vCPU-minutes."]}}